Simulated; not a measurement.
{"material": "amorphous SiO₂/largely crystalline HfO₂ with an oxide layer of 75% Zr and 25% Nb", "family": "dipole layers between amorphous silica and largely crystalline hafnia", "design": {"dopant": "Nb", "codopant": "Zr", "share": 75}, "added_cations_1e14_per_cm2": {"Nb": 1.81, "Zr": 5.44}, "method": "Learned potentials made this structure. NEP89 quenched the two films, and PET-MAD relaxed them, and then, with every mass set to 25 u, melted the middle of the stack at 5000 K, held it at 3200 K for 4.5 ps, cooled it to 1400 K in 9 ps and then to 100 K, and relaxed it. r²SCAN at 500 eV (PAW, Γ point, dipole correction) then relaxed it for up to 12 steps, towards 0.12 eV/Å. Atoms tagged 0 stayed where the potentials put them, and those tagged 2 moved as one body. The undoped stacks' and crystalline oxides' values were calculated beforehand in the DFT code, with the same PAW files. A threshold shift is the vacuum step of a blank, which is the same stack with a layer of HfO₂, less this stack's.", "check_against_measurements": "This method missed its check: for six elements, differences between mean shifts were 0.32 V off, where 0.25 was allowed and predicting no change gives 0.44. That supports a large change's direction, and not its size. The other quantities are unchecked. No measured shift was compared for Nb. No measured shift was compared for Zr.", "limits": "There is no silicon channel, gate metal or fixed charge, and the layer was put at the interface by hand. The potentials have no explicit long-range electrostatics. PET-MAD's energies favour large dipoles more than r²SCAN's do, so it probably exaggerates differences between layers. The slab's free faces can set its gap. The melt's height is fixed by an assumed volume for each oxide, which the added thickness mostly repeats.", "note": "This is one small glass. Its step scatters from glass to glass by 0.6 to 1.2 V, depending on the layer, so only the mean of many is a prediction. A state's shares are as the DFT code divides it among the atoms, and another division would give other shares.", "zero_of_the_shifts": "The blank only adds HfO₂ to HfO₂, which should shift nothing, yet its vacuum step lies 0.26 ± 0.05 V from that of the stack with no layer, for an unknown cause. So the zero of these shifts is unsure by about that much, and those from the blank were mostly more negative than the measured ones. This layer's mean shift is negative from the blank and positive from the stack with no layer, so the calculation doesn't show which way it moves a threshold.", "threshold_shift_of_all_cells_V": {"mean": -0.087, "standard_error": 0.065, "cells": 128, "mean_from_the_stack_with_no_layer": 0.178}, "r2SCAN": {"vacuum_step_hafnia_less_silica_eV": -1.126, "slab_gap_eV": 2.977, "highest_filled_state_shares": {"O": 0.95, "Si": 0.0, "Hf": 0.05, "Zr": 0.0, "Nb": 0.0}, "lowest_empty_state_shares": {"O": 0.32, "Si": 0.01, "Hf": 0.04, "Zr": 0.03, "Nb": 0.6}, "threshold_shift_V": -0.394, "largest_force_left_eV_per_angstrom": 0.112, "dopants": {"Nb": {"effective_coordination_number": 4.29, "oxygen_bond_angstrom": 1.897, "share_of_its_oxygens_on_Si": 0.33, "share_of_its_oxygens_on_Hf": 0.22}, "Zr": {"effective_coordination_number": 5.53, "oxygen_bond_angstrom": 2.096, "share_of_its_oxygens_on_Si": 0.27, "share_of_its_oxygens_on_Hf": 0.62}}, "Si_O_Si_bridges": 43, "oxygens_on_one_Si": 10, "O_O_bonds": 0}, "structure_from_the_learned_potentials": {"cell_angstrom": [10.5, 10.5, 30.0], "elements": "O Si O Si O O O Si O O Si Si O O Si Si O Si O Si O O O O O O Si O O Si Si O Si O O O O O O O O O Si O Si Si Si Si O O O O O O O O Si Si O O O O Si Si O O Si O O O O Si O O Hf O Hf O O O O O O O Hf Hf O Hf O O O O O O O O O O O Hf O Hf O O O Hf Hf O Hf O Hf O O O O Hf O O O O O Hf Hf Hf O Hf O Hf O O O O O Hf Hf O Hf Hf Hf O Hf O Hf O Zr O O O Zr Zr O O Zr O O O Zr Nb Nb Zr O O O O O O O O O", "tags": "1001101011100111000101100011100111001000000110010111100010001011001111101211211111111112221221112222222121112221222121212221111122212112222111221111111111111111111111111", "positions_angstrom": [[7.026, 3.175, 15.204], [8.084, 5.656, 6.873], [2.458, 1.23, 8.069], [0.074, 0.637, 12.006], [4.179, 6.34, 10.246], [4.621, 7.228, 5.778], [2.394, 3.113, 10.141], [8.967, 0.831, 7.457], [5.238, 9.399, 13.527], [6.334, 8.637, 11.177], [2.752, 3.44, 11.685], [7.81, 8.662, 7.074], [7.625, 8.585, 8.707], [8.234, 6.446, 11.047], [3.179, 6.481, 11.532], [6.811, 9.436, 9.852], [8.011, 5.58, 8.501], [2.859, 3.557, 6.04], [8.404, 7.239, 6.546], [8.397, 4.003, 14.769], [5.014, 1.647, 7.515], [9.12, 4.337, 10.609], [9.263, 1.582, 12.194], [6.356, 9.006, 6.442], [0.539, 3.223, 8.237], [4.599, 8.04, 8.241], [5.792, 2.937, 11.319], [6.498, 4.395, 11.418], [3.836, 7.141, 12.833], [5.016, 5.669, 6.192], [3.93, 6.607, 8.667], [7.63, 0.229, 10.47], [1.251, 7.393, 9.505], [2.664, 5.023, 11.947], [9.648, 1.973, 6.508], [4.716, 5.544, 7.77], [1.018, 0.937, 10.688], [10.43, 6.488, 9.225], [6.643, 5.344, 6.108], [5.637, 10.237, 9.031], [2.336, 6.854, 8.425], [2.965, 3.714, 7.651], [6.07, 1.26, 8.662], [6.678, 1.957, 12.258], [6.577, 8.953, 12.767], [10.417, 3.417, 6.718], [4.815, 8.59, 6.712], [1.291, 9.93, 14.516], [9.85, 0.458, 8.751], [0.875, 0.454, 13.35], [9.974, 9.765, 11.278], [1.768, 2.919, 12.874], [1.852, 7.265, 11.0], [3.967, 4.629, 5.445], [7.546, 1.38, 8.015], [0.984, 8.976, 9.317], [7.823, 0.864, 11.961], [3.644, 0.997, 6.927], [3.87, 9.921, 6.497], [9.304, 4.615, 6.488], [4.295, 2.964, 11.914], [1.226, 3.705, 5.736], [9.046, 5.776, 9.747], [8.005, 4.932, 11.703], [8.76, 9.914, 6.669], [3.258, 1.998, 5.68], [0.215, 10.239, 9.871], [7.266, 7.673, 13.515], [5.838, 2.364, 9.82], [1.326, 5.265, 16.038], [3.533, 7.482, 18.731], [2.073, 2.758, 8.603], [8.754, 2.493, 20.853], [3.192, 9.04, 22.733], [8.313, 8.924, 19.301], [8.478, 5.105, 20.676], [1.44, 7.926, 23.019], [3.814, 9.998, 19.263], [1.445, 7.655, 20.644], [6.452, 7.995, 16.334], [9.863, 3.327, 14.819], [4.812, 5.031, 20.383], [8.524, 1.136, 16.572], [4.991, 2.467, 16.89], [3.219, 6.276, 20.465], [3.185, 1.117, 20.404], [6.593, 7.643, 18.98], [10.19, 0.012, 24.122], [8.439, 4.11, 24.548], [4.938, 4.11, 24.555], [1.299, 5.086, 20.683], [8.442, 1.304, 24.497], [1.442, 9.364, 24.546], [4.879, 7.474, 20.979], [1.695, 8.467, 13.993], [2.803, 10.428, 15.037], [10.189, 9.04, 22.732], [8.439, 9.362, 24.548], [4.939, 6.553, 24.498], [3.191, 5.26, 24.124], [10.187, 1.263, 22.537], [3.192, 0.009, 24.124], [1.437, 6.554, 24.491], [10.277, 2.205, 18.739], [1.436, 1.306, 24.494], [10.084, 0.898, 20.463], [8.448, 3.607, 19.293], [9.508, 7.27, 18.718], [6.69, 0.01, 24.124], [3.192, 3.79, 22.733], [8.438, 2.674, 23.022], [1.449, 10.394, 20.446], [6.686, 3.791, 22.734], [3.192, 1.263, 22.542], [4.94, 9.361, 24.551], [2.891, 6.21, 17.081], [6.684, 6.514, 22.542], [1.31, 7.435, 17.548], [6.687, 9.042, 22.732], [1.496, 2.405, 20.859], [10.19, 6.512, 22.538], [8.438, 7.925, 23.022], [6.688, 5.259, 24.126], [10.095, 6.261, 20.441], [2.979, 2.292, 18.667], [10.391, 0.767, 17.063], [8.565, 10.234, 20.71], [1.344, 3.63, 19.271], [1.443, 4.112, 24.548], [3.191, 6.513, 22.54], [4.943, 1.304, 24.5], [4.744, 2.404, 20.632], [8.441, 6.551, 24.492], [5.094, 3.558, 18.963], [6.569, 6.264, 20.448], [10.191, 3.788, 22.733], [4.94, 7.923, 23.023], [1.442, 2.674, 23.02], [10.191, 5.26, 24.121], [4.949, 10.398, 16.695], [6.673, 1.119, 17.116], [10.023, 9.979, 18.616], [4.939, 2.673, 23.024], [6.688, 1.265, 22.54], [5.183, 8.706, 17.924], [4.736, 5.029, 17.158], [1.482, 2.114, 16.163], [8.396, 7.614, 20.919], [3.246, 1.066, 16.771], [1.891, 8.981, 19.037], [8.489, 5.246, 15.877], [3.903, 7.704, 16.179], [10.152, 6.365, 16.999], [0.134, 10.002, 15.597], [10.147, 4.781, 18.608], [7.642, 10.153, 13.007], [1.368, 3.509, 14.749], [7.45, 6.996, 15.244], [5.228, 4.117, 15.592], [3.687, 8.463, 14.306], [9.13, 7.63, 15.887], [8.298, 4.729, 13.291], [2.775, 4.966, 18.702], [6.776, 4.767, 18.948], [6.859, 2.361, 18.65], [6.844, 10.021, 18.314], [1.855, 10.458, 17.615], [3.561, 3.847, 14.877], [5.999, 5.635, 14.851]]}, "structure_after_r2SCAN": {"cell_angstrom": [10.5, 10.5, 30.0], "elements": "O Si O Si O O O Si O O Si Si O O Si Si O Si O Si O O O O O O Si O O Si Si O Si O O O O O O O O O Si O Si Si Si Si O O O O O O O O Si Si O O O O Si Si O O Si O O O O Si O O Hf O Hf O O O O O O O Hf Hf O Hf O O O O O O O O O O O Hf O Hf O O O Hf Hf O Hf O Hf O O O O Hf O O O O O Hf Hf Hf O Hf O Hf O O O O O Hf Hf O Hf Hf Hf O Hf O Hf O Zr O O O Zr Zr O O Zr O O O Zr Nb Nb Zr O O O O O O O O O", "tags": "1001101011100111000101100011100111001000000110010111100010001011001111101211211111111112221221112222222121112221222121212221111122212112222111221111111111111111111111111", "positions_angstrom": [[7.054, 2.809, 15.006], [8.084, 5.656, 6.873], [2.458, 1.23, 8.069], [0.08, 0.601, 12.002], [4.173, 6.252, 10.221], [4.621, 7.228, 5.778], [2.43, 3.084, 10.124], [8.967, 0.831, 7.457], [5.299, 9.296, 13.527], [6.322, 8.586, 11.136], [2.777, 3.378, 11.67], [7.81, 8.662, 7.074], [7.625, 8.585, 8.707], [8.266, 6.385, 11.063], [3.189, 6.392, 11.514], [6.802, 9.422, 9.841], [8.011, 5.58, 8.501], [2.859, 3.557, 6.04], [8.404, 7.239, 6.546], [8.403, 3.681, 14.678], [5.014, 1.647, 7.515], [9.16, 4.292, 10.574], [9.254, 1.518, 12.215], [6.356, 9.006, 6.442], [0.539, 3.223, 8.237], [4.599, 8.04, 8.241], [5.824, 2.869, 11.339], [6.563, 4.304, 11.458], [3.973, 7.0, 12.768], [5.016, 5.669, 6.192], [3.93, 6.607, 8.667], [7.644, 0.189, 10.462], [1.256, 7.39, 9.509], [2.643, 4.951, 11.966], [9.648, 1.973, 6.508], [4.716, 5.544, 7.77], [1.014, 0.922, 10.687], [10.43, 6.488, 9.225], [6.643, 5.344, 6.108], [5.637, 10.237, 9.031], [2.336, 6.854, 8.425], [2.965, 3.714, 7.651], [6.07, 1.26, 8.662], [6.658, 1.83, 12.264], [6.606, 8.815, 12.732], [10.417, 3.417, 6.718], [4.815, 8.59, 6.712], [1.342, 9.648, 14.338], [9.85, 0.458, 8.751], [0.873, 0.337, 13.348], [9.98, 9.735, 11.266], [1.774, 2.742, 12.77], [1.878, 7.213, 10.991], [3.967, 4.629, 5.445], [7.546, 1.38, 8.015], [0.984, 8.976, 9.317], [7.831, 0.761, 11.973], [3.644, 0.997, 6.927], [3.87, 9.921, 6.497], [9.304, 4.615, 6.488], [4.323, 2.93, 11.915], [1.226, 3.705, 5.736], [9.06, 5.749, 9.74], [8.063, 4.861, 11.696], [8.76, 9.914, 6.669], [3.258, 1.998, 5.68], [0.209, 10.232, 9.864], [7.225, 7.463, 13.406], [5.855, 2.351, 9.824], [1.313, 4.843, 15.843], [3.521, 6.925, 18.573], [2.073, 2.758, 8.603], [8.762, 1.832, 20.686], [3.194, 8.333, 22.56], [8.308, 8.316, 19.152], [8.502, 4.457, 20.522], [1.442, 7.219, 22.846], [3.83, 9.405, 19.133], [1.443, 7.004, 20.443], [6.502, 7.595, 16.173], [9.849, 2.977, 14.708], [4.768, 4.387, 20.168], [8.533, 0.622, 16.431], [5.082, 1.973, 16.759], [3.211, 5.67, 20.276], [3.182, 0.501, 20.266], [6.588, 7.034, 18.802], [10.193, -0.694, 23.949], [8.441, 3.404, 24.375], [4.94, 3.403, 24.382], [1.296, 4.419, 20.563], [8.444, 0.598, 24.324], [1.444, 8.658, 24.372], [4.882, 6.815, 20.794], [1.838, 8.255, 13.736], [2.831, 10.173, 14.894], [10.192, 8.334, 22.559], [8.441, 8.656, 24.375], [4.942, 5.846, 24.325], [3.194, 4.553, 23.951], [10.189, 0.556, 22.364], [3.194, -0.697, 23.951], [1.439, 5.847, 24.318], [10.288, 1.638, 18.598], [1.438, 0.599, 24.321], [10.098, 0.263, 20.298], [8.485, 2.985, 19.15], [9.552, 6.723, 18.562], [6.692, -0.696, 23.951], [3.195, 3.084, 22.56], [8.441, 1.968, 22.849], [1.454, 9.753, 20.309], [6.688, 3.084, 22.561], [3.194, 0.557, 22.369], [4.943, 8.654, 24.378], [2.906, 5.728, 16.903], [6.687, 5.807, 22.369], [1.32, 6.98, 17.32], [6.69, 8.335, 22.559], [1.506, 1.755, 20.674], [10.192, 5.806, 22.364], [8.441, 7.219, 22.848], [6.691, 4.552, 23.953], [10.108, 5.627, 20.264], [3.089, 1.807, 18.556], [10.402, 0.245, 16.941], [8.602, 9.573, 20.577], [1.353, 3.056, 19.106], [1.445, 3.405, 24.374], [3.194, 5.807, 22.367], [4.946, 0.597, 24.327], [4.789, 1.722, 20.523], [8.444, 5.845, 24.319], [5.144, 2.874, 18.864], [6.572, 5.629, 20.261], [10.193, 3.082, 22.56], [4.942, 7.216, 22.85], [1.444, 1.968, 22.847], [10.193, 4.553, 23.948], [4.914, 9.89, 16.59], [6.694, 0.532, 17.002], [10.031, 9.409, 18.448], [4.941, 1.966, 22.851], [6.691, 0.558, 22.367], [5.167, 8.171, 17.813], [4.75, 4.558, 17.074], [1.449, 1.704, 16.148], [8.379, 6.95, 20.733], [3.272, 0.665, 16.665], [1.881, 8.41, 18.85], [8.441, 4.837, 15.86], [3.926, 7.275, 16.069], [10.148, 5.883, 16.825], [0.206, 9.544, 15.436], [10.166, 4.219, 18.458], [7.695, 10.001, 12.97], [1.356, 3.093, 14.694], [7.468, 6.612, 15.057], [5.263, 3.696, 15.503], [3.799, 8.256, 14.277], [9.18, 7.173, 15.681], [8.363, 4.631, 13.296], [2.634, 4.499, 18.479], [6.798, 4.129, 18.803], [6.895, 1.711, 18.564], [6.853, 9.444, 18.193], [1.907, 10.003, 17.516], [3.562, 3.392, 14.856], [5.984, 5.25, 14.776]]}, "run_times": ["melt and quench of 2 cells with the learned potential PET-MAD, 64 runs (169 atoms): 2,537 to 5,374 s each on 4 vCPUs (AMD EPYC, Intel Xeon).", "r²SCAN relaxation, 128 runs (169 atoms): 93 to 1,081 s each on 16 vCPUs (AMD EPYC, Intel Xeon).", "HSE06 single point, 4 runs (169 atoms): 486 to 819 s each on 16 vCPUs (AMD EPYC, Intel Xeon)."]}